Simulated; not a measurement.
{"formula": "InBi", "space_group": "P4/nmm", "property": "electron–phonon coupling and superconductivity", "method": {"name": "Harmonic phonons and their coupling to the electrons by linear response in PBEsol, with spin–orbit coupling, and then the isotropic Eliashberg equations, with an assumed μ* of 0.13, the conventional value (arXiv:cond-mat/9604124), which we take at the phonons' root mean square energy", "program": "dft", "known_error": "In our tests on 11 heavy superconductors it gave 0.4 to 3.4 times the measured transition temperatures, and typically 0.8 times."}, "notes": ["The mesh of phonons stands for a supercell 17 Å wide. The electrons' smearing of 0.4 eV, with which the phonons were calculated, can hide a weak charge-density wave. For the sums over the Fermi surface, the phonons and their coupling were interpolated onto a much denser mesh.", "A transition temperature of zero means that none was found down to 0.1 K.", "It's in PBEsol since the DFT code's linear response in r²SCAN doesn't take spin–orbit coupling.", "The remaining notes are on the crystal's structure and ground state.", "A real form can lie above another if it is made at high pressure or temperature. DFT can also misrank two forms, as r²SCAN puts rutile above anatase, and hcp Co above bcc."], "caution": "Some of these results are doubtful; see the notes after them.", "structure": {"origin_choice": 2, "cell": {"a": 4.863, "c": 5.157}, "sites": [["In", "2a", 0.75, 0.25, 0], ["Bi", "2c", 0.25, 0.25, 0.3667]], "relaxed_in": "r²SCAN+rVV10", "starting_structure": "a measured one from the Crystallography Open Database"}, "values": {"electron_phonon_coupling_lambda": 0.24, "lambda_by_the_element_that_moves": {"In": 0.09, "Bi": 0.14}, "three_lowest_branches_share_of_lambda_percent": 46, "most_strongly_coupled_share_of_the_zone_that_gives_half_of_lambda_percent": 18, "superconducting_temperature_K": 0.0, "superconducting_temperature_at_other_mu_star_K": {"0.10": 0, "0.16": 0}, "superconducting_temperature_anisotropic_K": 0.0, "sommerfeld_coefficient_with_phonon_enhancement_mJ_per_K2_per_mol_of_formula_units": 0.87, "states_of_both_spins_at_fermi_level_per_eV_per_atom": 0.15, "plasma_energy_eV": 1.8, "root_mean_square_fermi_speed_1e6_m_per_s": 0.5, "coupling_weighted_logarithmic_mean_phonon_energy_meV": 5.3, "coupling_weighted_root_mean_square_phonon_energy_meV": 7.2, "lambda_times_mean_square_phonon_energy_meV2": 12, "phonon_energy_below_which_half_of_lambda_lies_meV": 5.2, "highest_phonon_energy_meV": 15}, "ground_state": {"method": "r²SCAN+rVV10", "program": "dft", "energy_above_hull_meV_per_atom": 12, "magnetic_order": "none"}, "notes_on_the_results": {"notes": ["The values aren't for the structure given, but for the one to which it relaxes again in PBEsol without dispersion forces or spin–orbit coupling, where its volume is 4.1% smaller, its cell's proportions change by 5% and its atoms move by up to 0.15 Å.", "The density of states is averaged over much less than 0.1 eV, and a mean over that range differs from it.", "With an eighth of the points on the mesh for the Fermi surface, λ comes out 12% higher. The density of states on the mesh for the Fermi surface is 10% below the converged one, so λ is probably about as much too low. The figure that is given for the states at the Fermi level is the converged one, and not the mesh's. There were 3 runs, in which the phonons' mesh, the k-points and the Fermi surface's mesh stood for supercells of the following widths. At 15, 29 and 88 Å, the Fermi surface wasn't well resolved, and λ was 0.24. At 15, 29 and 117 Å, the softest phonons depended much on their interpolation, and λ was 0.24. The run at 17, 34 and 119 Å gave this result.", "The remaining notes are on the crystal's structure and ground state.", "Its cell's c ends 8% longer than in the measured structure from which it began, which is beyond the usual error.", "The crystal lies 12 meV per atom above another structure of this formula, one from the Materials Project in space group F-43m.", "Spin–orbit coupling takes the ground state's density of states at the Fermi level from 0.23 to 0.16 per eV per atom."]}, "run_times": {"this_property": ["PBEsol single point (4 atoms, 5×5×5 k-mesh): 5 s on 4 vCPUs (AMD EPYC).", "PBEsol relaxation, 2 runs (4 atoms): 11 s (320 k-points, 8 steps) and 25 s (1,764 k-points, 6 steps) on 4 vCPUs (AMD EPYC).", "PBEsol+SOC DFPT electron–phonon coupling with its ground state, Boltzmann resistivity and Eliashberg equations, 3 runs (4 atoms): from 25 min (6×6×6 k-mesh, 3×3×3 q-mesh, 18×18×18 fine k- and q-mesh) to 29 min (256 k-points, 32-point q-mesh, 10,976-point fine k- and q-mesh) on 60 vCPUs (Intel Xeon), summing to 80 min.", "Together these used 80 vCPU-hours."]}}